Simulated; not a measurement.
{"formula": "KTl2YF6", "space_group": "P2_1/c", "property": "orbital make-up of the electronic states", "method": {"name": "r²SCAN, with Löwdin's projections of the states", "program": "our DFT code", "known_error": "In our tests on 61 crystals, our DFT code and VASP agreed within 0.05 eV on a centre and 1 point on a share nine times in ten, but another choice of orbitals often changes a share by 10 to 60% of itself, and typically moves a centre by 0.1 eV, or by 0.3 for an early metal's d and 0.7 for a metal's p."}, "notes": ["Our DFT code projects the states on free atoms' orbitals, made orthogonal by Löwdin's method, and our own script averages over energy, so counts and shares are approximate.", "A shell's centre is the mean energy of the middle 80% of its filled states, over all its element's atoms, and its marks are the means around their 10% and 90% points. Its count includes its share of the bonds, so a formally empty shell has one too.", "What a shell has below the lowest energy that is counted, as in the 2s bands of N, O and F, is left out, so its count can be short.", "Energies are from the valence-band top, and states are counted down to −12 eV, or −17 for K 3p and Tl 6s. A shell may have gaps between its marks, so its centre is a mean and needn't be a level. Weight in a distant band can pull a mark far out, and the centre too.", "The shares of the highest filled and the lowest empty state are means over any states that are degenerate with them. Those within 0.3 eV can differ, since a flatter band nearby can outweigh that state.", "The rest of the states lies in shells that aren't named, such as most elements' outer s, or in no orbital, as between the atoms. Most metals' empty p shells aren't projected on, so their neighbours' counts and shares take in part of that weight.", "The d shell of Y is wide enough to take in part of the neighbours' states, so its weight in the filled states can be too high.", "These states are calculated without spin–orbit coupling, which would split Tl 6p.", "The remaining notes are on the crystal's structure and ground state.", "The gap of a halide in r²SCAN is typically 25 to 35% too narrow, by our tests.", "With spin–orbit coupling a gap in r²SCAN is usually too narrow, so it needn't be nearer the real one than the gap without."], "structure": {"cell": {"a": 6.333, "b": 6.721, "c": 11.106, "beta": 124.13}, "sites": [["K", "2a", 0, 0, 0], ["Tl", "4e", 0.2303, 0.0426, 0.7408], ["Y", "2d", 0.5, 0, 0.5], ["F", "4e", 0.1803, 0.169, 0.4702], ["F", "4e", 0.2596, 0.7368, 0.4367], ["F", "4e", 0.368, 0.0514, 0.2742]], "relaxed_in": "r²SCAN", "starting_structure": "a calculated one from the Alexandria database"}, "values": {"filled_shells": {"K 3p": {"electrons_per_atom": 6.0, "centre_eV": -10.31, "lower_mark_eV": -10.3, "upper_mark_eV": -10.3}, "Tl 6s": {"electrons_per_atom": 1.9, "centre_eV": -1.83, "lower_mark_eV": -3.9, "upper_mark_eV": -0.1}, "Tl 6p": {"electrons_per_atom": 0.4, "centre_eV": -2.39, "lower_mark_eV": -3.5, "upper_mark_eV": -1.5}, "Y 4d": {"electrons_per_atom": 1.0, "centre_eV": -2.86, "lower_mark_eV": -3.8, "upper_mark_eV": -2.2}, "F 2p": {"electrons_per_atom": 5.6, "centre_eV": -2.11, "lower_mark_eV": -3.1, "upper_mark_eV": -1.3}}, "shares_within_0.3_eV_of_the_valence_band_top_percent": {"Tl 6s": 51, "F 2p": 46, "Tl 6p": 1, "Y 4d": 1, "the rest": 1}, "shares_within_0.3_eV_of_the_conduction_band_bottom_percent": {"Tl 6p": 75, "F 2p": 4, "Y 4d": 3, "Tl 6s": 1, "the rest": 17}, "shares_of_the_highest_filled_state_percent": {"Tl 6s": 53, "F 2p": 45, "Tl 6p": 1, "the rest": 1}, "shares_of_the_lowest_empty_state_percent": {"Tl 6p": 75, "Y 4d": 3, "F 2p": 3, "the rest": 19}}, "ground_state": {"method": "r²SCAN", "program": "our DFT code", "energy_above_hull_meV_per_atom": 45, "magnetic_order": "none"}, "notes_on_the_results": {"notes": ["The highest energy at which K 3p holds most of the states is −10.25 eV, and the next band begins 1.55 eV above that."]}, "run_times": {"this_property": ["Our DFT code, r²SCAN single point with density of states (20 atoms, 48 k-points, 486-point k-mesh for the density of states): 74 s on 16 vCPUs (Intel Xeon)."]}}